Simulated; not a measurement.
{"formula": "K2InPuO6", "space_group": "Fm-3m", "property": "relaxed structure and formation energy", "method": {"name": "r²SCAN", "program": "dft", "known_error": "On compounds of Pa to Cm in our tests, with or without rVV10, it missed over 50 measured formation enthalpies by 0.07 to 0.08 eV per atom and 147 volumes by 2.2% on average."}, "notes": ["A learned potential took the relaxation's first steps, and DFT finished it. No distortion of lower symmetry was looked for, except any that an order of spins or orbitals brings, so the crystal may be unstable against one.", "The values with spin–orbit coupling rest on a further run, with no atom moved and the spins started along c. All the others leave it out. With Pa to Cm we haven't tested the coupling's effect on the formation energy against measurement, and it can differ much between functionals and between programs.", "The hull is built from a list of measured and predicted phases of these elements, in the same method. Most of those were relaxed by a learned potential and then loosely by DFT, which in a few left the potential's cell as it was.", "In our tests the cohesive energies of Th to Cm missed by up to 1 eV per atom.", "The density takes Pu's mass number as 244.", "The formation energy is relative to bcc K, tetragonal In, distorted δ-Pu (not its usual form, antiferromagnetic in r²SCAN, unlike the real metal) and O₂ molecules.", "Our list of phases has no other structure of this formula, so none was compared.", "A partly filled 5f shell has several states in r²SCAN, and a calculation can end in one that is up to 0.1 eV per atom above the lowest, with another gap and another ranking of the magnetic orders.", "The moments on plutonium are the spins alone, without the orbital moment, which opposes the spin and is usually as large or larger. The real moments on plutonium, and their order, may be quite different, or they may vanish.", "Plutonium has no stable isotope, so this crystal is radioactive.", "Its gap is called direct or indirect in the zone of the magnetic cell, which is twice as large as the crystal's primitive cell and folds its bands. r²SCAN puts the filled 5f levels of plutonium too high and the empty ones too low, so the real gap may be much wider than r²SCAN's, as it was by 1.5 to 2 eV in our tests of three dioxides.", "With spin–orbit coupling a gap in r²SCAN is usually too narrow, so it needn't be nearer the real one than the gap without.", "r²SCAN can choose the wrong magnetic order, or give one to a crystal that really has none."], "structure": {"cell": {"a": 8.317}, "sites": [["K", "8c", 0.25, 0.25, 0.25], ["In", "4a", 0, 0, 0], ["Pu", "4b", 0.5, 0.5, 0.5], ["O", "24e", 0.2595, 0, 0]], "relaxed_in": "r²SCAN", "before_relaxation": {"source": "a calculated one from the Alexandria database", "space_group": "Fm-3m", "cell": {"a": 8.43}, "sites": [["K", "8c", 0.25, 0.25, 0.25], ["In", "4a", 0, 0, 0], ["Pu", "4b", 0.5, 0.5, 0.5], ["O", "24e", 0.2602, 0, 0]]}}, "values": {"formation_energy_eV_per_atom": -2.194, "energy_above_hull_meV_per_atom": 2, "cohesive_energy_eV_per_atom": 4.63, "band_gap_eV": 1.91, "gap_is_direct": true, "least_direct_gap_eV": 1.91, "density_g_per_cm3": 6.15, "volume_Å3_per_atom": 14.38, "magnetic_order": "antiferromagnetic", "kind_of_order_is_decided_in_this_method": true, "net_moment_μB_per_formula_unit": 0.0, "formation_energy_with_spin_orbit_eV_per_atom": -2.256, "band_gap_with_spin_orbit_eV": 1.36, "dimensions_of_bonding": 3, "is_polar": false, "nearest_neighbours_Å": {"Pu–O": 2.0, "In–O": 2.16, "K–O": 2.94}, "neighbours": {"K": "12 O at 2.94 Å [KO₁₂ cuboctahedron]", "In": "6 O at 2.16 Å [InO₆ octahedron]", "Pu": "6 O at 2.00 Å [PuO₆ octahedron]", "O": "1 Pu at 2.00 Å, 1 In at 2.16 Å and 4 K at 2.94 Å"}, "shortest_distances_of_other_pairs_Å": {"K–In": 3.6, "K–Pu": 3.6}, "lowest_mixture_of_other_formulas": [{"formula": "K5Pu3O12", "space_group": "P-62m", "share_of_atoms": 0.5, "formation_energy_eV_per_atom": -2.46, "structure_is_from": "Alexandria"}, {"formula": "In2O3", "space_group": "Ia-3", "share_of_atoms": 0.25, "formation_energy_eV_per_atom": -1.851, "structure_is_from": "the Materials Project"}, {"formula": "K2PuO4", "space_group": "I4/mmm", "share_of_atoms": 0.175, "formation_energy_eV_per_atom": -2.475, "structure_is_from": "the Materials Project"}, {"formula": "KO2", "space_group": "P2_1/c", "share_of_atoms": 0.075, "formation_energy_eV_per_atom": -0.941, "structure_is_from": "the Materials Project"}], "energy_above_that_mixture_meV_per_atom": 2}, "notes_on_the_results": {"notes": ["Through its 6 O, In shares corners with 6 Pu. Through its 6 O, Pu shares corners with 6 In. That count leaves out K."]}, "run_times": {"relaxation_and_ground_state": ["The learned potential PET-OMat, first guess at the structure, which DFT may not use (10 atoms): 12 s on 4 vCPUs (Intel Xeon).", "r²SCAN single point, 8 runs: from 4 s (10 atoms, 4×4×4 k-mesh, light settings) to 22 s (10 atoms, 4×4×4 k-mesh, spin-polarised) on 4 vCPUs, summing to 1.7 min.", "r²SCAN single point, 3 runs (20 atoms, spin-polarised): from 10 s (32 k-points, light settings) to 21 s (216 k-points) on 16 vCPUs, summing to 42 s.", "r²SCAN relaxation (10 atoms, 4×4×4 k-mesh, spin-polarised, 4 steps): 25 s on 4 vCPUs (Intel Xeon).", "r²SCAN single point with band energies, 3 runs (20 atoms, 216 k-points, spin-polarised): from 26 s (bands at 65 k-points) to 48 s (bands at 12 k-points) on 16 vCPUs, summing to 1.8 min.", "r²SCAN single point with band energies (20 atoms, 36 k-points, bands at 10 k-points, spin-polarised): 23 s on 4 vCPUs (AMD EPYC).", "r²SCAN+SOC single point with band energies, 2 runs (20 atoms, 36 k-points): 71 s (bands at 10 k-points) and 5.7 min (with a search for the band edges over many further k-points) on 16 vCPUs (Intel Xeon).", "Together these used 2.7 vCPU-hours."]}}